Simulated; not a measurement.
{"formula": "SrGaSnH", "space_group": "P3m1", "property": "Bader charges", "method": {"name": "r²SCAN, with Bader's analysis of the density", "program": "our DFT code", "known_error": "In our tests on over 100 crystals, our DFT code's and VASP's mean charges of an element differed by 0.01 e in the median, and by about 0.3 e at most, in perchlorates, where our DFT code's match a calculation with all the electrons."}, "notes": ["A Bader charge is not an oxidation state: in a salt it's usually smaller, and in an alloy it also counts how the atoms share the space.", "Our own script averages the atoms' charges, and gives any maximum of the density on a bond between two like atoms of a non-metal or metalloid to those atoms.", "The values leave out spin–orbit coupling.", "The remaining notes are on the crystal's structure and ground state.", "With spin–orbit coupling a gap in r²SCAN is usually too narrow, so it needn't be nearer the real one than the gap without."], "values": {"mean_charges_e": {"Sr": 1.44, "Ga": -0.03, "Sn": -0.81, "H": -0.59}, "mean_basin_volumes_Å3": {"Sr": 20.3, "Ga": 21.1, "Sn": 37.3, "H": 9.7}}, "structure": {"cell": {"a": 4.447, "c": 5.164}, "sites": [["Sr", "1a", 0, 0, 0], ["Ga", "1b", "1/3", "2/3", 0.403], ["Sn", "1c", "2/3", "1/3", 0.5471], ["H", "1b", "1/3", "2/3", 0.0708]], "relaxed_in": "r²SCAN", "starting_structure": "a calculated one from the Materials Project"}, "ground_state": {"method": "r²SCAN", "program": "our DFT code", "energy_above_hull_meV_per_atom": 0, "magnetic_order": "none"}, "notes_on_the_results": {"notes": ["The remaining notes are on the crystal's structure and ground state.", "At its size, the gap in r²SCAN is typically 20 to 40% too narrow, by our tests, and can be under half the real one."]}, "run_times": {"this_property": ["Our DFT code, r²SCAN single point with Bader charges (4 atoms, 525 k-points): 5 s on 4 vCPUs (AMD EPYC)."]}}